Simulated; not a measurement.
{"formula": "Rb2TbDyS4", "space_group": "P2/m", "property": "effective masses", "method": {"name": "r²SCAN+rVV10 without spin–orbit coupling or phonons, as the bare bands' conductivity masses, averaged over each edge's carriers at 300 K", "program": "Our DFT code and BoltzTraP2 26.3.1", "known_error": "We have no test with 4f electrons in the core, and in our tests against HSE06 with spin–orbit coupling, r²SCAN's mean masses were 8% off for the electrons of 12 semiconductors and 13% off for the holes of nine, which were mostly too light."}, "notes": ["A carrier's mass is the harmonic mean over directions.", "The distance to the next band is the least at one k-point, among the states within 0.1 eV of the edge.", "Real 4f levels, which are left out, can lie within the gap, and then take the place of a band edge.", "Spin–orbit coupling splits a degenerate valence top, and can make the holes' density-of-states mass lighter.", "Coordinates of k are in the reciprocal axes of the conventional cell.", "The remaining notes are on the crystal's structure and ground state.", "Tb and Dy are calculated as trivalent, with their 4f electrons held in the core, so those moments and levels are left out. Their PAW files are pslibrary's, regenerated with an added f projector that was set by agreement with VASP.", "The gap in r²SCAN+rVV10 is usually too narrow, but the 4f levels that are left out, above all Pr's and Tb's, can really lie inside a wide gap, and make the real one narrower still."], "values": {"electron_mass_mₑ": 0.54, "electron_masses_by_direction_mₑ": {"at 2° from the normal to the ab plane": 0.68, "across that direction": 0.49}, "electron_density_of_states_mass_mₑ": 1.3, "effective_density_of_conduction_states_at_300_K_per_cm3": 3.6e+19, "conduction_bottom_at": "zone-boundary point k = (0.5, 0.5, −0.5)", "distance_to_the_next_conduction_band_eV": 0.0, "hole_mass_mₑ": 0.88, "hole_masses_by_direction_mₑ": {"along b": 0.62, "along a": 0.63, "normal to the ab plane": 4.3}, "hole_density_of_states_mass_mₑ": 1.7, "effective_density_of_valence_states_at_300_K_per_cm3": 5.8e+19, "valence_top_at": "Γ", "distance_to_the_next_valence_band_eV": 0.0}, "structure": {"cell": {"a": 7.01, "b": 4.048, "c": 7.962, "beta": 107.07}, "sites": [["Rb", "1a", 0, 0, 0], ["Rb", "1e", 0.5, 0.5, 0], ["Tb", "1f", 0, 0.5, 0.5], ["Dy", "1g", 0.5, 0, 0.5], ["S", "2m", 0.2326, 0, 0.6944], ["S", "2n", 0.2699, 0.5, 0.3061]], "relaxed_in": "r²SCAN+rVV10", "starting_structure": "a calculated one from the Alexandria database"}, "ground_state": {"method": "r²SCAN+rVV10", "program": "our DFT code", "energy_above_hull_meV_per_atom": 0, "magnetic_order_without_4f_moments": "none"}, "notes_on_the_results": {"notes": ["The conduction band comes within 0.02 eV of its bottom at Γ too.", "Two bands meet at the conduction bottom, to within 5 meV.", "Two bands meet at the valence top, to within 5 meV."]}, "run_times": {"this_property": ["Our DFT code, r²SCAN+rVV10 single point with band energies, 2 runs (8 atoms, 48 k-points): 5 s (bands at 38 k-points) and 7 s (bands at 74 k-points) on 4 vCPUs (AMD EPYC).", "Our DFT code, r²SCAN+rVV10 single point with band energies, 4 runs (8 atoms, 48 k-points): from 4 s (bands at 291 k-points) to 10 s (bands at 320 k-points) on 16 vCPUs, summing to 31 s.", "BoltzTraP2, band interpolation and Boltzmann transport (8 atoms, 6 bands, 632 irreducible k-points): 26 s on 4 vCPUs (AMD EPYC).", "Together these used 11 vCPU-minutes."]}}